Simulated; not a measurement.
{"formula": "Ga2Ti5N3", "space_group": "R-3m", "property": "relaxed structure and formation energy", "method": {"name": "r²SCAN", "program": "dft", "known_error": "On compounds other than oxides and halides in our tests, it missed measured formation enthalpies by 0.06 eV per atom and volumes by 1.6% on average. Its competing phases and elements may have used any of our builds. Put on one zero, their energies agreed within 0.13 meV per atom in nine of ten, but about one magnetic run in fifty ended in another state."}, "notes": ["A learned potential took the relaxation's first steps, and DFT finished it. No distortion of lower symmetry was looked for, except any that an order of spins or orbitals brings, so the crystal may be unstable against one.", "The hull is built from a list of measured and predicted phases of these elements, in the same method. Most of those were relaxed by a learned potential and then loosely by DFT, which in a few left the potential's cell as it was.", "In our tests the cohesive energies of 22 transition metals missed by 0.4 eV per atom on average, and a compound carries its elements' errors in proportion.", "The states at the Fermi level are averaged over about 0.1 eV.", "A label such as Ti1 counts that element's sites, in the structure's order.", "The formation energy is relative to α-Ga, ω-Ti (lower in r²SCAN than its usual form) and N₂ molecules.", "Our list of phases has no other structure of this formula, so none was compared."], "structure": {"cell": {"a": 2.998, "c": 47.041}, "sites": [["Ga", "6c", 0, 0, 0.0961], ["Ti", "3a", 0, 0, 0], ["Ti", "6c", 0, 0, 0.1912], ["Ti", "6c", 0, 0, 0.283], ["N", "3b", 0, 0, 0.5], ["N", "6c", 0, 0, 0.3598]], "relaxed_in": "r²SCAN", "before_relaxation": {"source": "a calculated one, made by putting other elements into a structure from the Materials Project or the Crystallography Open Database and relaxing it with the learned potential PET-OMat", "space_group": "R-3m", "cell": {"a": 3.024, "c": 47.212}, "sites": [["Ga", "6c", 0, 0, 0.0961], ["Ti", "3a", 0, 0, 0], ["Ti", "6c", 0, 0, 0.1909], ["Ti", "6c", 0, 0, 0.2835], ["N", "3b", 0, 0, 0.5], ["N", "6c", 0, 0, 0.3597]]}}, "values": {"formation_energy_eV_per_atom": -1.444, "energy_above_hull_meV_per_atom": 13, "cohesive_energy_eV_per_atom": 5.79, "band_gap_eV": 0.0, "states_at_fermi_level_per_eV_per_atom": 0.56, "unenhanced_sommerfeld_coefficient_mJ_per_K2_per_mol_of_atoms": 1.33, "density_g_per_cm3": 5.72, "volume_Å3_per_atom": 12.21, "magnetic_order": "none", "dimensions_of_bonding": 3, "is_polar": false, "nearest_neighbours_Å": {"Ti–N": 2.06, "Ga–Ti": 2.76}, "neighbours": {"Ga": "6 Ti (3 at 2.76 and 3 at 2.77 Å) and 6 Ga at 3.00 Å [anticuboctahedron]", "Ti1": "6 N at 2.13 Å and 12 Ti (6 at 2.93 and 6 at 3.00 Å) [TiN₆ octahedron]", "Ti2": "3 N at 2.08 Å, 3 Ga at 2.77 Å and 9 Ti (3 at 2.88 and 6 at 3.00 Å)", "Ti3": "3 N at 2.06 Å, 3 Ga at 2.76 Å and 9 Ti (3 at 2.93 and 6 at 3.00 Å)", "N1": "6 Ti at 2.08 Å [NTi₆ octahedron]", "N2": "6 Ti (3 at 2.06 and 3 at 2.13 Å) [NTi₆ octahedron]"}, "lowest_mixture_of_other_formulas": [{"formula": "Ti2GaN", "space_group": "P6_3/mmc", "share_of_atoms": 0.6, "formation_energy_eV_per_atom": -1.325, "structure_is_from": "the Materials Project"}, {"formula": "GaTi4N3", "space_group": "P6_3/mmc", "share_of_atoms": 0.4, "formation_energy_eV_per_atom": -1.653, "structure_is_by_analogy": true}], "energy_above_that_mixture_meV_per_atom": 13}, "notes_on_the_results": {"notes": ["Through its 6 N, Ti1 shares edges with 12 Ti, and corners with 6 Ti (Ti–N–Ti 177°). Through their 3 N, Ti2 and Ti3 each share edges with 3 Ti, and corners with 9 Ti (Ti–N–Ti 92 to 180°). That count leaves out Ga.", "No lower state came from starting with parallel or opposed spins."]}, "run_times": {"relaxation_and_ground_state": ["r²SCAN single point, 13 runs: from 4 s (10 atoms, 400 k-points, light settings) to 87 s (20 atoms, 196 k-points, spin-polarised, light settings) on 4 vCPUs, summing to 5.7 min.", "r²SCAN relaxation (10 atoms, 361 k-points, 5 steps): 18 s on 4 vCPUs (Intel Xeon 6975P-C).", "r²SCAN single point with band energies (10 atoms, 338 k-points, bands at 196 k-points): 19 s on 4 vCPUs (Intel Xeon 6975P-C).", "Together these used 25 vCPU-minutes."]}}